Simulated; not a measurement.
{"formula": "ScAlO3", "space_group": "Pnma", "property": "the thermal expansion, the Grüneisen parameter, and the volume and bulk modulus when warm", "method": {"name": "quasi-harmonic phonons, starting from the crystal as relaxed in r²SCAN", "program": "The DFT code; the learned potential PET-OMAD; the learned potential PET-MAD; the learned potential PET-OMat", "settings": {"functional": "r2SCAN", "axes": false}, "run_in": "r²SCAN", "by_quantity": ["bulk modulus: r²SCAN, Reuss's bound at 300 K", "Grüneisen parameter: r²SCAN, quasi-harmonic to first order, at 300 K", "heat capacity: r²SCAN, quasi-harmonic to first order, at constant pressure, with the electrons' part, if any, at 300 K", "linear thermal expansion: r²SCAN, quasi-harmonic to first order, at 300 K; a mean over directions", "mean linear thermal expansion: r²SCAN, quasi-harmonic to first order; a mean over directions"], "in_general": "Phonons at a few wavevectors are calculated with the crystal pulled and pushed, after relaxing it in the chosen functional. Grüneisen's relation gives the expansion, at the volume of 0 K. Further anharmonicity and magnetic disorder are left out. For 50 simple crystals at 300 K, PBEsol and r²SCAN were typically 5–10% off measurement, and one time in ten a quarter off (Adachi, 2009; Corruccini and Gniewek, 1961; others). The DFT code gives the forces and stresses. Our own scripts take the compliance and the phonons by finite differences, and sum over the modes. Learned potentials, on structures that they relaxed, usually guide the choice of wavevectors and swelling.", "caveats": ["Learned potentials only chose its wavevectors and screened its stability.", "This first-order formula was chosen here over the full quasi-harmonic one because it matched measured expansions better, and this crystal may have been among those compared."]}, "caution": "Some of these results are doubtful; see the notes after them.", "structure": {"cell": {"a": 5.223, "b": 7.211, "c": 4.928}, "sites": [["Sc", "4c", 0.0695, 0.25, 0.4783], ["Al", "4a", 0, 0, 0], ["O", "4c", 0.4555, 0.25, 0.6208], ["O", "8d", 0.1948, 0.5617, 0.6916]], "relaxed_in": "r²SCAN", "starting_structure": "a measured one from the Crystallography Open Database"}, "values": {"mean_linear_thermal_expansion_at_300_K_by_r²SCAN_in_10⁻⁶/K": 7.2, "mean_linear_thermal_expansion_from_300_to_1000_K_by_r²SCAN_in_10⁻⁶/K": 9.1, "mean_Grüneisen_parameter_at_300_K_by_r²SCAN": 1.53, "thermal_pressure_coefficient_at_300_K_by_r²SCAN_in_MPa/K": 4.74, "Reuss_bulk_modulus_at_300_K_by_r²SCAN_in_GPa": "216.2 (and 226.2 at 0 K without vibrations)", "heat_capacity_at_constant_pressure_at_300_K_by_r²SCAN_in_J/(K·mol_of_atoms)": 17.7, "volume_at_300_K_with_vibrations_by_r²SCAN_in_Å³_per_atom": "9.39 (and 9.28 without them)", "mean_linear_thermal_expansion_at_300_K_in_the_full_quasi-harmonic_approximation_by_r²SCAN_in_10⁻⁶/K": 7.4, "share_of_the_positive_part_of_the_expansion_at_300_K_that_modes_with_a_negative_Grüneisen_parameter_cancel_by_r²SCAN_in_%": 0}, "notes_on_the_results": {"notes": ["Thermal expansion, quasi-harmonic to first order, in the DFT code with r²SCAN. The phonons are frozen waves at one special wavevector, in a supercell of 40 atoms, with the crystal pulled and pushed by up to 0.8%. The wavevectors were chosen by the learned potentials PET-OMAD and PET-MAD, which give 7.8 and 7.6 × 10⁻⁶/K for the mean coefficient, on structures that the potentials relaxed and DFT didn't. In our tests such a set typically missed a denser one's mean coefficient by 1%, and one time in ten by 4%.", "At 300 K the mean linear coefficient is 7.2 × 10⁻⁶/K. The mean coefficient is 1.9 at 100 K, 5.2 at 200 K, 8.3 at 400 K, 8.9 at 500 K, 9.4 at 700 K, 9.8 at 1000 K and 9.9 at 1300 K, and averages 9.1 from 300 to 1000 K. The modes and the stiffness are kept as at 0 K, so a real crystal's coefficient usually rises further when hot.", "At 300 K the coefficient is the mean Grüneisen parameter, 1.53, times the heat capacity, 3.11 J/(K cm³), over three times the bulk modulus, 218.8 GPa by Reuss's bound, all at the volume that zero-point motion gives at 0 K. The first two multiply to the thermal pressure coefficient, by which the pressure rises at fixed volume: 4.74 MPa/K. The full quasi-harmonic approximation, which lets the crystal soften as it swells and here, as a simplification, takes each frequency as a straight line in the strain, gives 7.4 × 10⁻⁶/K, and in insulators tends to overshoot.", "The lowest third of the modes, at 236 cm⁻¹ on average and with 45% of their kinetic energy on Sc, have a Grüneisen parameter of 1.58, and add 3.2 × 10⁻⁶/K to the mean coefficient. For the middle third (432 cm⁻¹, 59% on O) those are 1.51 and 2.4, and for the highest (619 cm⁻¹, 80% on O) 1.45 and 1.6. In our test, a finer set of wavevectors typically moved such a parameter by under 0.1, but by up to 0.4, and a frequency by up to 6%. No mode at these wavevectors has a negative Grüneisen parameter.", "Zero-point motion changes the static crystal's volume by +0.90%, and warming to 300 K by a further +0.32%, which makes 9.39 Å³ per atom. That takes the bulk modulus from the static crystal's 226.2 GPa to 216.2. The heat capacity at 300 K is 17.5 J/(K·mol of atoms) at constant volume, and 17.7 at constant pressure.", "The calculated modes' frequencies follow, in cm⁻¹ at the volume of 0 K, with each one's Grüneisen parameter under an even pressure in brackets. At q = (0, 1/2, 1/2): 2 × 164 (1.86), 2 × 172 (1.41), 2 × 189 (2.14), 2 × 194 (0.69), 2 × 201 (1.74), 2 × 230 (1.34), 2 × 269 (1.80), 2 × 287 (1.95), 2 × 323 (1.40), 2 × 334 (1.50), 2 × 359 (1.75), 2 × 372 (1.66), 2 × 394 (1.22), 2 × 396 (1.16), 2 × 434 (1.51), 2 × 452 (1.55), 2 × 453 (1.34), 2 × 482 (1.10), 2 × 489 (2.32), 2 × 494 (1.53), 2 × 509 (1.51), 2 × 533 (2.50), 2 × 543 (1.08), 2 × 580 (1.82), 2 × 582 (1.52), 2 × 612 (1.21), 2 × 660 (0.97), 2 × 672 (1.11), 2 × 743 (1.20), 2 × 758 (1.16). Here q is in the reciprocal axes of the conventional cell.", "In DFT the crystal is stable at the wavevectors that were calculated, near the volume that zero-point motion gives it, and hasn't been tested elsewhere. It is stable throughout the zone in the learned potentials PET-OMAD, PET-MAD and PET-OMat, on structures that the potentials relaxed and DFT didn't. Left out are defects, melting and other changes of phase, and any anharmonicity beyond the modes' shift with strain."], "on_the_method": {"caveats": ["The wavevectors were chosen by the learned potentials PET-OMAD and PET-MAD, which give 7.8 and 7.6 × 10⁻⁶/K for the mean coefficient, on structures that the potentials relaxed and DFT didn't. In our tests such a set typically missed a denser one's mean coefficient by 1%, and one time in ten by 4%.", "For the middle third (432 cm⁻¹, 59% on O) those are 1.51 and 2.4, and for the highest (619 cm⁻¹, 80% on O) 1.45 and 1.6. In our test, a finer set of wavevectors typically moved such a parameter by under 0.1, but by up to 0.4, and a frequency by up to 6%."]}}, "run_times": {"this_calculation": ["The learned potential PET-OMAD, relaxation, and quasi-harmonic phonons in supercells (20-atom unit cell): 1.9 min on 4 vCPUs (AMD EPYC).", "The learned potential PET-MAD, relaxation, and quasi-harmonic phonons in supercells (20-atom unit cell): 2.5 min on 4 vCPUs (AMD EPYC).", "The learned potential PET-OMat, relaxation, and quasi-harmonic phonons in supercells (20-atom unit cell): 1.9 min on 4 vCPUs (AMD EPYC).", "r²SCAN single point, 24 runs (20 atoms, 120 k-points): 10 to 16 s each on 4 vCPUs (AMD EPYC), summing to 5.1 min.", "r²SCAN single point, 16 runs (40 atoms, 30 k-points): 11 to 25 s each on 16 vCPUs, summing to 4.7 min.", "Together these used 2.0 vCPU-hours."]}}